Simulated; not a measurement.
{"material": "amorphous Hf₃₇La₃₁Al₂₅Si₇ oxide", "nominal_atomic_percent": {"Al": 9.19, "Hf": 13.6, "La": 11.4, "O": 63.24, "Si": 2.57}, "how_its_cells_were_made": "The learned potential PET-MAD-S 1.6 cooled 6 melts of about 99 atoms (starting temperature 4400 to 4500 K) at 96 to 99 K/ps, with its pressure corrected to DFT's, to 45% of their starting temperature, and then to 300 K in a few ps. VASP, in r²SCAN+rVV10 without spin, then relaxed each glass's atoms and volume at 0 K. Springs kept the hot anions from pairing. So fast a quench leaves more disorder than a real glass has, and the composition may really crystallise or unmix.", "cells": 6, "density": {"method": "The volume that VASP's r²SCAN+rVV10 gave after the learned potential's quench.", "known_error": "It was 4% from the measured density (root mean square) in 45 oxide glasses and dense films.", "g_per_cm3": 6.53}, "thermal_conductivity": {"method": "Calculated by the harmonic theory of Allen and Feldman, in r²SCAN+rVV10 without spin, by our plane-wave PAW DFT code. That relaxed each cell's atoms again at its volume, to 0.003 eV/Å, and found its force constants by perturbation theory, at 500 eV and Γ. They were interpolated to 4×4×4 wavevectors, with the long-ranged forces of the Born charges. A mode's diffusivity sums its couplings to the others by the heat flux, and we gave that sum's delta function a Gaussian's standard deviation of 1.1 to 1.2 meV, which is four spacings of the lower half of the modes. The modes have Bose–Einstein statistics, and the structure is frozen at every temperature. Anharmonicity, the long free paths of sound waves, any electrons' heat and a film's interfaces are left out.", "known_error": "It usually reads low, and it failed its check on films. For about 55 bulk oxide glasses at room temperature, it gave a median 0.8 of the measured value, and 0.65 to 1.1 for eight in ten. About a quarter of those were measured as diffusivities, which we multiplied by our own heat capacities. For 19 oxide and nitride films the median was 0.8 too, but that range was 0.5 to 1.6, and it predicted the changes between one laboratory's films no better than assuming none. In–Zn and In–Ga–Zn oxides read 0.45 to 0.75, and no oxide of Hf or Zr could be checked. Other temperatures are nearly unchecked, and the cold values can be much lower still, as Si₃N₄'s was at 100 K.", "numerical_tests": "In tests on three to fourteen oxide cells each, other k-points, a higher cutoff or HSE06 moved the value at 300 K by under 2%. Twice the atoms moved Al₂O₃'s by 2%, and SiO₂'s by −1 ± 8%. VASP's force constants, with our own sum, agreed within 3% in two cells.", "cautions": ["Some of these results are doubtful; see the notes after them."], "at_300_k_w_per_m_k": 0.739, "its_standard_error_over_the_cells": 0.02, "by_cell_at_300_k_w_per_m_k": {"1": 0.718, "2": 0.74, "3": 0.702, "4": 0.709, "5": 0.801, "6": 0.762}, "thermal_diffusivity_at_300_k_mm2_per_s": 0.325, "by_temperature_w_per_m_k": {"100 K": 0.37, "150 K": 0.509, "200 K": 0.612, "250 K": 0.686, "300 K": 0.739, "400 K": 0.805, "500 K": 0.841, "600 K": 0.864}, "notes_on_the_results": {"cautions": ["In cell 5, some interpolated modes away from Γ are imaginary, and are left out."]}}, "minimum_thermal_conductivity": {"method": "Cahill and Pohl's formula, for comparison, with the speeds of sound from Voigt's averages of VASP's r²SCAN+rVV10 elastic constants. For those a learned potential proposed how the ions follow a strain.", "known_error": "For about 75 oxides and nitrides, the value at 300 K was a median 1.0 times the measured one, and 0.7 to 1.6 for eight in ten. Such cells' Young's moduli average about a fifth under the measured ones, so the speeds are probably a tenth low.", "longitudinal_and_transverse_speeds_km_per_s": [4.92, 2.54], "at_300_k_w_per_m_k": 0.88, "at_high_temperature_w_per_m_k": 0.98}, "thermodynamics": {"method": "Our harmonic sums over the same r²SCAN+rVV10 modes of our DFT code, at constant volume.", "known_error": "They weren't checked against measurements. They leave out anharmonicity, expansion, the glass transition and the configurational entropy.", "heat_capacity_j_per_g_k": {"100 K": 0.148, "150 K": 0.219, "200 K": 0.274, "250 K": 0.316, "300 K": 0.348, "400 K": 0.389, "500 K": 0.413, "600 K": 0.427}, "vibrational_entropy_at_300_k_j_per_k_and_mole_of_atoms": 20.1, "zero_point_energy_mev_per_atom": 70.4}, "vibrations": {"method": "Our sums over the same harmonic r²SCAN+rVV10 modes and Allen–Feldman diffusivities of our DFT code, with the cells pooled. A participation ratio is 1 where all atoms share a mode's energy equally.", "known_error": "They weren't checked against measurements. In four cells of various glasses, VASP's wavenumbers agreed within about 5 cm⁻¹ (root mean square). So small a cell describes the lowest band poorly, and overstates a localised mode's participation ratio.", "columns": ["per cent of the modes", "their mean diffusivity in mm²/s", "per cent of the conductivity at 300 K", "their mean participation ratio at Γ", "per cent of the infrared intensity at Γ, by the Born charges of every cell"], "by_wavenumber_per_cm": {"0 to 100": [10.4, 0.517, 22.1, 0.2, 1.3], "100 to 200": [18.3, 0.343, 24.8, 0.3, 7.0], "200 to 300": [15.5, 0.276, 15.8, 0.38, 16.2], "300 to 400": [14.1, 0.31, 14.3, 0.36, 19.7], "400 to 500": [12.3, 0.298, 10.4, 0.33, 16.2], "500 to 600": [10.2, 0.282, 6.9, 0.28, 12.4], "600 to 700": [7.2, 0.252, 3.6, 0.23, 9.1], "700 to 800": [5.6, 0.169, 1.5, 0.15, 7.5], "800 to 900": [3.9, 0.109, 0.5, 0.08, 5.4], "900 to 1000": [2.0, 0.075, 0.1, 0.04, 4.2], "1000 to 1100": [0.5, 0.04, 0.0, 0.03, 1.0]}}, "dielectric_response": {"method": "Perturbation theory in r²SCAN+rVV10 by our DFT code, on a shifted 2×2×2 mesh, with the ions' part from the harmonic modes at Γ. One soft mode can dominate that part in a cell, so these are medians over every cell.", "known_error": "These weren't themselves checked against measurements. In 356 oxide cells both constants were a median 2% above those of a method in VASP, whose static constant erred by about 25% against measured oxides. That one was 1.6 to 1.8 times too high for five of nine films with much La or Zr, and only 0.4 to 0.6 of the four highest measured constants, those of Nb₂O₅, SrTa₂O₆, LaLuO₃ and a bismuth borate.", "electronic_dielectric_constant": 3.75, "static_dielectric_constant": 17.3, "mean_born_charges_e": {"Al": 2.83, "Hf": 4.7, "La": 4.12, "O": -2.3, "Si": 3.32}}, "run_times": ["r²SCAN+rVV10 relaxation, perturbation theory with a field and Allen–Feldman sums in our DFT code, 6 runs (98 to 103 atoms): 632 to 991 s each on 16 vCPUs (AMD EPYC)."]}